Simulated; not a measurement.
{"material": "amorphous SiO₂/largely crystalline HfO₂ with an oxide layer of 75% Li and 25% Ba", "family": "dipole layers between amorphous silica and largely crystalline hafnia", "design": {"dopant": "Li", "codopant": "Ba", "share": 25}, "added_cations_1e14_per_cm2": {"Ba": 1.81, "Li": 5.44}, "method": "Learned potentials made this structure. NEP89 quenched the two films, and PET-MAD relaxed them, and then, with every mass set to 25 u, melted the middle of the stack at 5000 K, held it at 3200 K for 4.5 ps, cooled it to 1400 K in 9 ps and then to 100 K, and relaxed it. r²SCAN at 500 eV (PAW, Γ point, dipole correction) then relaxed it for up to 12 steps, towards 0.12 eV/Å. Atoms tagged 0 stayed where the potentials put them, and those tagged 2 moved as one body. The undoped stacks' and crystalline oxides' values were calculated beforehand in the DFT code, with the same PAW files. A threshold shift is the vacuum step of a blank, which is the same stack with a layer of HfO₂, less this stack's.", "check_against_measurements": "This method missed its check: for six elements, differences between mean shifts were 0.32 V off, where 0.25 was allowed and predicting no change gives 0.44. That supports a large change's direction, and not its size. The other quantities are unchecked. No measured shift was compared for Ba. No measured shift was compared for Li.", "limits": "There is no silicon channel, gate metal or fixed charge, and the layer was put at the interface by hand. The potentials have no explicit long-range electrostatics. PET-MAD's energies favour large dipoles more than r²SCAN's do, so it probably exaggerates differences between layers. The slab's free faces can set its gap. The melt's height is fixed by an assumed volume for each oxide, which the added thickness mostly repeats.", "note": "This is one small glass. Its step scatters from glass to glass by 0.6 to 1.2 V, depending on the layer, so only the mean of many is a prediction. A state's shares are as the DFT code divides it among the atoms, and another division would give other shares.", "zero_of_the_shifts": "The blank only adds HfO₂ to HfO₂, which should shift nothing, yet its vacuum step lies 0.26 ± 0.05 V from that of the stack with no layer, for an unknown cause. So the zero of these shifts is unsure by about that much, and those from the blank were mostly more negative than the measured ones.", "threshold_shift_of_all_cells_V": {"mean": -1.077, "standard_error": 0.077, "cells": 126, "mean_from_the_stack_with_no_layer": -0.805}, "r2SCAN": {"vacuum_step_hafnia_less_silica_eV": -1.314, "slab_gap_eV": 3.32, "highest_filled_state_shares": {"O": 0.94, "Si": 0.05, "Hf": 0.0, "Ba": 0.0, "Li": 0.02}, "lowest_empty_state_shares": {"O": 0.4, "Si": 0.0, "Hf": 0.6, "Ba": 0.0, "Li": 0.0}, "threshold_shift_V": 0.518, "largest_force_left_eV_per_angstrom": 0.063, "dopants": {"Ba": {"effective_coordination_number": 6.04, "oxygen_bond_angstrom": 2.812, "share_of_its_oxygens_on_Si": 0.58, "share_of_its_oxygens_on_Hf": 0.58}, "Li": {"effective_coordination_number": 2.42, "oxygen_bond_angstrom": 1.866, "share_of_its_oxygens_on_Si": 0.6, "share_of_its_oxygens_on_Hf": 0.47}}, "Si_O_Si_bridges": 42, "oxygens_on_one_Si": 12, "O_O_bonds": 0}, "structure_from_the_learned_potentials": {"cell_angstrom": [10.5, 10.5, 28.0], "elements": "O Si O O Si O O O Si O O O Si Si O O Si O O Si Si Si O O O O O O O Si Si O O Si O Si Si O Si O O O O O O O Si O O Si O Si O Si O Si O O O Si O O O Si O O Si Si O O O O O O Hf O O Hf O Hf O Hf O O Hf O O O O O O Hf O O Hf Hf O O Hf O Hf O O O O O O Hf Hf Hf O Hf O Hf Hf O Hf O O O O Hf O O O Hf Hf O O Hf O O O Hf O O Hf O O O Hf O O O Ba O O Li Li Li O Li O O Li Li Ba", "tags": "1110100111100111100000000110110111001101000010001111101001101001000010112221222212112121221121211111221121111122211211221122122112221211122212211111111111111", "positions_angstrom": [[9.151, 5.448, 16.841], [9.638, 7.696, 13.978], [5.902, 6.074, 9.135], [5.727, 4.44, 7.299], [1.216, 6.773, 12.055], [9.86, 3.636, 5.9], [4.069, 10.345, 7.638], [7.429, 7.793, 10.254], [1.963, 1.451, 10.874], [7.108, 4.015, 9.795], [5.84, 7.656, 12.298], [3.89, 1.062, 5.296], [5.192, 7.603, 6.084], [6.01, 1.067, 10.989], [0.896, 4.596, 9.732], [3.204, 5.834, 9.19], [1.58, 5.985, 9.24], [2.062, 2.992, 5.648], [9.553, 6.292, 6.058], [6.739, 4.906, 8.457], [4.602, 10.347, 6.093], [10.162, 10.208, 6.526], [0.714, 2.523, 7.836], [4.682, 3.587, 5.212], [3.867, 2.398, 7.554], [9.368, 9.261, 14.373], [2.115, 0.212, 11.891], [0.279, 1.008, 5.728], [8.902, 2.286, 9.04], [8.546, 8.698, 9.396], [3.622, 2.554, 5.935], [1.326, 7.07, 10.442], [4.939, 1.524, 12.136], [6.046, 8.361, 10.889], [6.201, 0.14, 6.261], [4.479, 6.776, 8.927], [10.492, 5.544, 15.885], [0.488, 1.281, 10.254], [4.22, 1.172, 8.58], [3.05, 1.287, 9.71], [7.399, 4.626, 5.324], [4.439, 8.884, 5.386], [8.222, 4.952, 7.771], [5.248, 6.187, 5.289], [5.566, 1.365, 9.438], [1.017, 6.368, 7.765], [5.783, 4.693, 5.707], [9.318, 7.638, 8.393], [0.704, 5.244, 12.254], [0.546, 4.019, 11.22], [2.606, 6.977, 12.832], [5.255, 2.061, 13.717], [0.105, 7.819, 12.624], [8.778, 4.847, 6.224], [6.158, 9.968, 11.11], [7.301, 9.563, 6.763], [8.658, 9.953, 5.984], [1.731, 2.924, 11.586], [0.108, 6.992, 15.112], [10.303, 7.266, 7.149], [7.406, 1.876, 11.226], [10.142, 0.188, 8.08], [4.367, 7.405, 7.454], [8.22, 2.957, 10.33], [7.586, 9.566, 8.366], [0.325, 8.695, 6.495], [10.347, 1.604, 8.847], [0.586, 2.57, 6.22], [9.459, 3.565, 11.249], [6.732, 8.081, 6.361], [9.38, 9.485, 10.432], [4.647, 8.011, 10.028], [8.744, 9.424, 20.774], [5.244, 6.701, 20.973], [1.745, 8.175, 22.359], [7.492, 0.214, 19.055], [3.486, 1.779, 22.783], [10.491, 0.339, 21.253], [5.237, 4.172, 20.776], [10.491, 5.588, 21.26], [6.695, 8.244, 18.206], [5.246, 8.174, 22.364], [4.098, 2.692, 18.448], [3.944, 1.44, 14.594], [6.992, 0.337, 21.26], [3.371, 0.134, 18.993], [6.99, 1.777, 22.788], [9.118, 9.858, 17.125], [10.494, 9.47, 22.726], [1.742, 6.7, 20.971], [10.078, 2.928, 18.557], [8.923, 1.381, 18.03], [1.741, 1.451, 20.967], [10.38, 0.326, 19.201], [8.738, 2.924, 22.364], [1.512, 9.734, 18.657], [0.942, 1.143, 14.3], [3.941, 9.092, 13.707], [3.358, 4.713, 16.797], [1.613, 0.369, 17.003], [1.738, 2.923, 22.36], [6.997, 9.47, 22.736], [7.048, 5.31, 19.18], [5.317, 3.651, 13.758], [3.494, 7.031, 22.783], [4.447, 8.036, 16.242], [1.692, 9.228, 14.989], [5.753, 3.788, 18.65], [10.456, 10.477, 15.561], [3.037, 7.72, 14.839], [10.491, 1.776, 22.784], [3.492, 5.588, 21.258], [8.743, 6.701, 20.972], [2.627, 0.172, 13.806], [1.568, 6.623, 18.659], [8.741, 1.454, 20.971], [8.87, 4.519, 18.593], [10.488, 5.532, 19.251], [3.496, 9.473, 22.734], [10.495, 7.028, 22.787], [9.416, 1.638, 16.101], [8.452, 8.943, 18.723], [5.249, 9.422, 20.778], [5.242, 1.45, 20.974], [2.534, 3.002, 16.368], [8.745, 8.174, 22.361], [6.991, 5.586, 21.261], [3.347, 5.729, 15.116], [1.343, 5.707, 16.89], [3.491, 0.337, 21.257], [6.982, 4.219, 22.738], [1.748, 9.422, 20.773], [6.597, 1.367, 14.25], [5.238, 2.925, 22.362], [7.481, 2.923, 18.056], [0.162, 8.162, 18.629], [3.481, 1.344, 17.163], [8.733, 4.174, 20.78], [6.996, 7.027, 22.788], [1.739, 4.172, 20.777], [4.826, 8.942, 17.968], [10.484, 4.219, 22.734], [3.487, 4.222, 22.734], [3.24, 5.451, 18.847], [7.859, 3.628, 14.846], [2.846, 8.173, 18.344], [5.005, 0.08, 16.905], [1.287, 3.04, 19.318], [0.118, 9.642, 11.611], [3.968, 8.004, 12.114], [8.298, 6.888, 13.772], [0.917, 2.789, 15.27], [10.478, 4.293, 14.941], [5.335, 4.573, 16.939], [7.461, 6.726, 12.188], [3.993, 4.873, 13.588], [6.513, 9.283, 14.562]]}, "structure_after_r2SCAN": {"cell_angstrom": [10.5, 10.5, 28.0], "elements": "O Si O O Si O O O Si O O O Si Si O O Si O O Si Si Si O O O O O O O Si Si O O Si O Si Si O Si O O O O O O O Si O O Si O Si O Si O Si O O O Si O O O Si O O Si Si O O O O O O Hf O O Hf O Hf O Hf O O Hf O O O O O O Hf O O Hf Hf O O Hf O Hf O O O O O O Hf Hf Hf O Hf O Hf Hf O Hf O O O O Hf O O O Hf Hf O O Hf O O O Hf O O Hf O O O Hf O O O Ba O O Li Li Li O Li O O Li Li Ba", "tags": "1110100111100111100000000110110111001101000010001111101001101001000010112221222212112121221121211111221121111122211211221122122112221211122212211111111111111", "positions_angstrom": [[9.178, 5.541, 16.862], [9.678, 7.8, 13.97], [5.906, 6.078, 9.131], [5.727, 4.44, 7.299], [1.22, 6.79, 12.057], [9.86, 3.636, 5.9], [4.069, 10.345, 7.638], [7.436, 7.797, 10.258], [1.964, 1.476, 10.874], [7.1, 4.005, 9.79], [5.84, 7.606, 12.287], [3.89, 1.062, 5.296], [5.192, 7.603, 6.084], [6.014, 1.049, 11.002], [0.885, 4.611, 9.722], [3.208, 5.826, 9.179], [1.584, 5.992, 9.239], [2.062, 2.992, 5.648], [9.553, 6.292, 6.058], [6.739, 4.906, 8.457], [4.602, 10.347, 6.093], [10.162, 10.208, 6.526], [0.714, 2.523, 7.836], [4.682, 3.587, 5.212], [3.867, 2.398, 7.554], [9.432, 9.362, 14.369], [2.117, 0.249, 11.905], [0.279, 1.008, 5.728], [8.898, 2.278, 9.032], [8.548, 8.701, 9.394], [3.622, 2.554, 5.935], [1.347, 7.077, 10.443], [4.959, 1.523, 12.158], [6.045, 8.345, 10.892], [6.201, 0.14, 6.261], [4.479, 6.776, 8.927], [10.512, 5.636, 15.903], [0.49, 1.283, 10.253], [4.22, 1.172, 8.58], [3.047, 1.297, 9.709], [7.399, 4.626, 5.324], [4.439, 8.884, 5.386], [8.222, 4.952, 7.771], [5.248, 6.187, 5.289], [5.563, 1.337, 9.449], [1.017, 6.368, 7.765], [5.783, 4.693, 5.707], [9.318, 7.638, 8.393], [0.656, 5.276, 12.236], [0.531, 4.042, 11.21], [2.597, 6.978, 12.855], [5.309, 2.041, 13.741], [0.135, 7.871, 12.611], [8.778, 4.847, 6.224], [6.157, 9.95, 11.144], [7.301, 9.563, 6.763], [8.658, 9.953, 5.984], [1.725, 2.954, 11.569], [0.126, 7.074, 15.112], [10.303, 7.266, 7.149], [7.41, 1.861, 11.217], [10.142, 0.188, 8.08], [4.367, 7.405, 7.454], [8.214, 2.947, 10.322], [7.586, 9.566, 8.366], [0.325, 8.695, 6.495], [10.347, 1.604, 8.847], [0.586, 2.57, 6.22], [9.453, 3.565, 11.232], [6.732, 8.081, 6.361], [9.381, 9.495, 10.425], [4.648, 8.011, 10.024], [8.735, 9.526, 20.809], [5.235, 6.804, 21.008], [1.736, 8.278, 22.394], [7.515, 0.33, 19.079], [3.477, 1.882, 22.818], [10.482, 0.441, 21.288], [5.228, 4.274, 20.812], [10.482, 5.69, 21.295], [6.708, 8.355, 18.23], [5.238, 8.277, 22.399], [4.109, 2.813, 18.459], [3.986, 1.456, 14.612], [6.983, 0.44, 21.295], [3.353, 0.265, 19.039], [6.981, 1.879, 22.823], [9.148, 9.958, 17.141], [10.485, 9.573, 22.761], [1.733, 6.803, 21.006], [10.084, 3.037, 18.6], [8.941, 1.493, 18.045], [1.732, 1.554, 21.002], [10.376, 0.43, 19.232], [8.729, 3.026, 22.399], [1.512, 9.839, 18.696], [1.005, 1.22, 14.32], [3.952, 9.103, 13.698], [3.367, 4.79, 16.849], [1.625, 0.455, 17.03], [1.73, 3.026, 22.395], [6.988, 9.573, 22.771], [7.057, 5.41, 19.213], [5.408, 3.629, 13.798], [3.485, 7.134, 22.818], [4.447, 8.126, 16.264], [1.724, 9.292, 15.023], [5.771, 3.9, 18.672], [10.5, 10.576, 15.579], [3.045, 7.77, 14.857], [10.482, 1.879, 22.819], [3.483, 5.69, 21.293], [8.734, 6.804, 21.007], [2.665, 0.212, 13.812], [1.57, 6.727, 18.691], [8.732, 1.557, 21.006], [8.88, 4.626, 18.622], [10.478, 5.652, 19.282], [3.487, 9.576, 22.77], [10.486, 7.131, 22.822], [9.456, 1.742, 16.124], [8.465, 9.066, 18.744], [5.24, 9.524, 20.813], [5.233, 1.553, 21.009], [2.572, 3.082, 16.372], [8.736, 8.277, 22.396], [6.982, 5.689, 21.296], [3.409, 5.786, 15.158], [1.363, 5.819, 16.908], [3.482, 0.44, 21.292], [6.973, 4.322, 22.773], [1.739, 9.525, 20.808], [6.642, 1.324, 14.258], [5.229, 3.028, 22.398], [7.493, 3.03, 18.054], [0.17, 8.269, 18.677], [3.491, 1.429, 17.206], [8.724, 4.276, 20.815], [6.987, 7.13, 22.824], [1.73, 4.275, 20.812], [4.831, 9.024, 17.983], [10.475, 4.322, 22.769], [3.478, 4.325, 22.77], [3.233, 5.556, 18.895], [7.889, 3.629, 14.934], [2.849, 8.282, 18.385], [5.02, 0.174, 16.959], [1.304, 3.134, 19.354], [0.165, 9.679, 11.555], [3.968, 7.981, 12.127], [8.309, 7.037, 13.77], [0.991, 2.891, 15.25], [10.506, 4.38, 14.965], [5.352, 4.702, 16.981], [7.51, 6.766, 12.178], [4.144, 4.914, 13.689], [6.558, 9.241, 14.555]]}, "run_times": ["melt and quench of 2 cells with the learned potential PET-MAD, 64 runs (157 atoms): 1,957 to 4,808 s each on 4 vCPUs (AMD EPYC, Intel Xeon).", "r²SCAN relaxation, 126 runs (157 atoms): 85 to 944 s each on 16 vCPUs (AMD EPYC, Intel Xeon).", "HSE06 single point, 4 runs (157 atoms): 383 to 562 s each on 16 vCPUs (AMD EPYC)."]}